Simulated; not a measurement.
{"material": "CaAl₂ on AlGaN₂(0001)", "family": "contacts to nitride semiconductors", "design": {"semiconductor": "AlGaN2", "face": "(0001)", "contact": "CaAl2"}, "name": "CaAl₂ on AlGaN₂(0001)", "semiconductor": "AlGaN2", "semiconductor_face": "(0001)", "contact": "CaAl2", "contact_structure": "relaxed from COD 1010450", "contact_space_group": "Fd-3m", "spin": "none, so any magnetic order is left out", "terminating_element": null, "segregated_element": null, "method": "Periodic cells of alternating semiconductor and contact, each with two interfaces and its own orientation of the contact, which takes the strain. The learned potential PET-MAD chose each cell's endings and arrangement. Our DFT code then relaxed all but the semiconductor's middle in r²SCAN (PAW, 480 eV). A barrier joins r²SCAN's Fermi level to the bulk's HSE06 band edges through the electrostatic potential in that middle, with spin–orbit coupling in the valence edge. It is the named face's, and the interface energy is the mean of that face's and the opposite one's. The interface energy is against the bulk semiconductor and the strained contact, whose strain energy is the learned potential's, at the chemical potentials given, which are in the middle of any range that is left free, and against the pure element for any added atoms. That with no reservoir has each cell at the potentials that favour it least, of those that the two crystals allow with the difference between the two mixed elements held as given. A relaxation has settled once its forces are under 0.12 eV/Å and the next step promises under 0.03 eV, or once they are under 0.35 eV/Å and two steps have gained under 0.03 eV.", "check_against_measurements": {"summary": "This method failed its comparison with measurements on such contacts. Against published electron barriers of 13 contacts on GaN and AlN, it was 1.16 eV off (root mean square), though studies of n-type and p-type layers differ by more than that among themselves. Within one study, the difference between two contacts was 1.00 eV off, which is worse than the 0.42 eV of predicting none. AlGaN₂, BN, most compounds and interface energies are unchecked. That comparison came before the search was made to favour stoichiometric faces, and a rerun of most of its cases was still worse than predicting none. The calculated gaps of GaN and AlN are 3.15 and 5.61 eV, against a measured 3.43 (Liu et al., MRS Proceedings) and 6.02 (Physical Review B 82, 075208, 2010). So these values are this method's, and aren't known to be a real contact's.", "properties": {}}, "notes": ["with one cell, the barrier is that of the arrangement found, and another search could give a different one", "across this face the ordered alloy is a stack of pure planes, and each face is tried with only three of its four endings, so which parent compound's layer the contact meets, and a surplus of up to a plane, needn't be a preference", "on this polar face the barrier is rough, as the potential's slope in the semiconductor's middle is followed in a straight line to the face", "every interface is clean and at 0 K; the search lets the outer 3 to 4 Å of each crystal mix, which for a reactive metal can take up most or all of the contact, as that may be only 11 Å thick", "the search is short and can miss the lowest arrangement, and the barriers have no image lowering or band bending", "the k-mesh is shifted to leave out the zone's centre, so states at a band's very edge aren't sampled; a negative barrier means that the Fermi level lies in the band, and its size is rough", "VASP supplied the band edges' small steps from the k-mesh to the true extrema, and the spin–orbit shift", "the two mixed elements' chemical potentials differ as the energies of formation of AlN and GaN do, or as nearly as the contact allows", "in choosing the cells, any more or less N than a stoichiometric face has was priced at whichever end of the semiconductor's range of chemical potentials favours it least", "AlGaN₂ is an ordered crystal, which stands for the alloy with equal parts", "the search could add or remove outer atoms, so the element that meets the contact needn't be the one that usually ends this face"], "electron_barrier_eV": 1.21, "hole_barrier_eV": 2.97, "hse06_band_gap_eV": 4.18, "interface_energy_J_per_m2": 0.19, "interface_energy_with_no_reservoir_J_per_m2": 0.19, "values_are": "means over the cells", "cells_without_a_result": 0, "barrier_standard_error_eV": 0.27, "barrier_standard_error_is": "from the 0.27 eV by which such a contact's cells usually scatter", "chemical_potentials_against_the_elements_eV": {"Al": -0.55, "Ga": 0.0, "N": -2.0, "Ca": 0.0}, "cells": [{"contact_face": "(111)", "contact_strains_percent": [-3.5, -3.5], "area_angstrom2": 25.7, "formula": "Al24Ca8Ga12N28", "electron_barrier_eV": 1.21, "hole_barrier_eV": 2.97, "interface_energy_J_per_m2": 0.19, "rough_electron_barrier_at_the_opposite_face_eV": 0.53, "k_mesh": [6, 6, 1], "largest_force_eV_per_angstrom": 0.047, "relaxation_settled": true, "thickest_mixed_layer_angstrom": 0.0, "contact_atoms": 20, "contact_atoms_over_3.6_angstrom_from_the_semiconductors": 12, "structure_from_the_learned_potential": {"lattice_angstrom": [[0.0, 5.448, 0.0], [-4.718, -2.724, 0.0], [2.052, 4.081, 38.26]], "species": ["Al", "Al", "Al", "Ca", "Al", "Ca", "Ca", "Ca", "N", "N", "N", "Ga", "Ga", "Ga", "N", "N", "N", "Al", "Al", "Al", "N", "N", "N", "Ga", "Ga", "Ga", "N", "N", "N", "Al", "Al", "Al", "N", "N", "N", "Ga", "Ga", "Ga", "N", "N", "N", "Al", "Al", "Al", "N", "N", "N", "Ga", "Ga", "Ga", "Al", "N", "N", "N", "Al", "Al", "Al", "Al", "N", "N", "N", "Al", "N", "Ca", "Al", "Ca", "Al", "Al", "Al", "Ca", "Al", "Ca"], "cartesian_positions_angstrom": [[-2.353, 2.28, -17.804], [-4.712, -1.807, -17.814], [-2.354, -0.449, -17.799], [-4.709, 0.914, -16.134], [-3.132, -1.809, -15.386], [-1.561, 0.915, -14.889], [0.0, 3.631, -12.188], [-3.146, -1.818, -12.195], [-4.686, 2.701, -10.608], [-3.183, -0.02, -10.608], [-1.573, 2.764, -10.607], [-0.045, 1.789, -9.837], [-3.102, 1.791, -9.836], [-1.575, -0.857, -9.836], [-0.006, 1.812, -7.909], [-3.139, 1.812, -7.909], [-1.572, -0.901, -7.909], [-3.148, -0.002, -7.306], [0.003, 5.446, -7.306], [-1.573, 2.727, -7.306], [-3.148, 0.0, -5.436], [-0.0, -0.0, -5.435], [-1.574, 2.726, -5.436], [-4.719, -0.907, -4.75], [-1.574, 4.542, -4.75], [-3.146, 1.817, -4.75], [-4.718, -0.908, -2.798], [-1.573, 4.54, -2.798], [-3.145, 1.816, -2.798], [-3.145, 0.0, -2.226], [0.0, 0.0, -2.226], [-1.573, 2.724, -2.226], [-3.145, 0.0, -0.334], [0.0, 0.0, -0.334], [-1.573, 2.724, -0.334], [-4.718, -0.908, 0.334], [-1.573, 4.54, 0.334], [-3.145, 1.816, 0.334], [-4.718, -0.908, 2.3], [-1.573, 4.54, 2.3], [-3.145, 1.816, 2.3], [-3.145, 0.0, 2.872], [0.0, 0.0, 2.872], [-1.573, 2.724, 2.872], [-3.147, 0.012, 4.8], [0.009, -0.004, 4.786], [-1.584, 2.72, 4.793], [-4.723, -0.912, 5.388], [-1.567, 4.542, 5.386], [-3.15, 1.823, 5.425], [-1.505, 2.767, 7.926], [-0.009, 1.804, 7.364], [-3.151, 1.828, 7.562], [-1.562, 4.543, 7.36], [-3.148, -0.077, 7.892], [-0.071, 0.037, 7.966], [-3.119, 1.792, 9.803], [-1.643, 4.528, 10.53], [-3.148, -0.044, 9.777], [-4.734, 2.712, 9.938], [-1.536, 2.734, 9.849], [-4.692, -0.862, 10.552], [-4.457, -0.79, 12.339], [-4.408, 2.347, 12.802], [-2.81, -0.461, 13.14], [-1.144, 2.29, 14.041], [-1.097, 4.994, 15.778], [-3.445, 0.897, 15.679], [-3.439, 3.64, 15.741], [-1.083, 2.269, 17.5], [-4.231, 2.275, 18.079], [-2.656, -0.45, 18.679]]}, "structure_relaxed_in_r2scan": {"lattice_angstrom": [[0.0, 5.448, 0.0], [-4.718, -2.724, 0.0], [1.722, 4.45, 38.037]], "species": ["Al", "Al", "Al", "Ca", "Al", "Ca", "Ca", "Ca", "N", "N", "N", "Ga", "Ga", "Ga", "N", "N", "N", "Al", "Al", "Al", "N", "N", "N", "Ga", "Ga", "Ga", "N", "N", "N", "Al", "Al", "Al", "N", "N", "N", "Ga", "Ga", "Ga", "N", "N", "N", "Al", "Al", "Al", "N", "N", "N", "Ga", "Ga", "Ga", "Al", "N", "N", "N", "Al", "Al", "Al", "Al", "N", "N", "N", "Al", "N", "Ca", "Al", "Ca", "Al", "Al", "Al", "Ca", "Al", "Ca"], "cartesian_positions_angstrom": [[-2.372, 2.286, -17.658], [-4.732, -1.8, -17.671], [-2.38, -0.452, -17.674], [-4.737, 0.908, -15.951], [-3.157, -1.808, -15.265], [-1.584, 0.914, -14.75], [-0.002, 3.632, -12.261], [-3.147, -1.814, -12.228], [-4.686, 2.704, -10.58], [-3.184, -0.016, -10.581], [-1.574, 2.769, -10.576], [-0.043, 1.796, -9.848], [-3.108, 1.795, -9.848], [-1.574, -0.858, -9.847], [-0.008, 1.814, -7.891], [-3.141, 1.814, -7.891], [-1.574, -0.898, -7.89], [-3.15, 0.0, -7.314], [0.001, 5.448, -7.315], [-1.574, 2.729, -7.315], [-3.148, 0.0, -5.424], [0.001, 0.0, -5.424], [-1.574, 2.727, -5.425], [-4.72, -0.907, -4.757], [-1.574, 4.542, -4.757], [-3.146, 1.817, -4.757], [-4.718, -0.908, -2.798], [-1.573, 4.54, -2.798], [-3.145, 1.816, -2.798], [-3.145, 0.0, -2.226], [0.0, 0.0, -2.226], [-1.573, 2.724, -2.226], [-3.145, 0.0, -0.334], [0.0, 0.0, -0.334], [-1.573, 2.724, -0.334], [-4.718, -0.908, 0.334], [-1.573, 4.54, 0.334], [-3.145, 1.816, 0.334], [-4.718, -0.908, 2.3], [-1.573, 4.54, 2.3], [-3.145, 1.816, 2.3], [-3.145, 0.0, 2.872], [0.0, 0.0, 2.872], [-1.573, 2.724, 2.872], [-3.144, -0.002, 4.77], [0.002, -0.002, 4.754], [-1.571, 2.722, 4.766], [-4.719, -0.92, 5.431], [-1.562, 4.54, 5.429], [-3.15, 1.82, 5.429], [-1.57, 2.721, 7.949], [-0.001, 1.794, 7.392], [-3.152, 1.821, 7.386], [-1.553, 4.541, 7.387], [-3.141, -0.005, 7.927], [0.007, -0.008, 8.027], [-3.059, 1.761, 10.466], [-1.635, 4.519, 10.465], [-3.143, -0.008, 9.782], [-4.705, 2.713, 9.991], [-1.57, 2.731, 9.825], [-4.714, -0.827, 10.49], [-4.635, -0.583, 12.297], [-4.666, 2.682, 12.873], [-2.996, 0.052, 12.818], [-1.486, 2.669, 13.796], [-1.508, 5.344, 15.665], [-3.824, 1.249, 15.661], [-3.834, 3.989, 15.784], [-1.467, 2.619, 17.41], [-4.601, 2.618, 18.03], [-3.015, -0.079, 18.631]]}}], "run_times": ["structure search with the learned potential PET-MAD (72 atoms): 498 s on 16 vCPUs (AMD EPYC).", "r²SCAN relaxation in our DFT code (72 atoms): 472 s on 16 vCPUs (Intel Xeon).", "r²SCAN single point in our DFT code (72 atoms): 237 s on 16 vCPUs (Intel Xeon)."]}